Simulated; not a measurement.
{"formula": "RbBePuSe3", "space_group": "P2_1/m", "property": "relaxed structure and formation energy", "method": {"name": "r²SCAN+rVV10", "program": "dft", "known_error": "On compounds of Pa to Cm in our tests, with or without rVV10, it missed over 50 measured formation enthalpies by 0.07 to 0.08 eV per atom and 147 volumes by 2.2% on average."}, "notes": ["A learned potential took the relaxation's first steps, and DFT finished it. No distortion of lower symmetry was looked for, except any that an order of spins or orbitals brings, so the crystal may be unstable against one.", "The values with spin–orbit coupling rest on a further run, with no atom moved and the spins started along c. All the others leave it out. With Pa to Cm we haven't tested the coupling's effect on the formation energy against measurement, and it can differ much between functionals and between programs.", "The hull is built from a list of measured and predicted phases of these elements, in the same method. Most of those were relaxed by a learned potential and then loosely by DFT, which in a few left the potential's cell as it was.", "In our tests the cohesive energies of Th to Cm missed by up to 1 eV per atom.", "The density takes Pu's mass number as 244.", "A label such as Se1 counts that element's sites, in the structure's order.", "The formation energy is relative to bcc Rb, hcp Be, distorted δ-Pu (not its usual form, antiferromagnetic in r²SCAN+rVV10, unlike the real metal) and trigonal Se.", "Our list of phases has no other structure of this formula, so none was compared.", "A partly filled 5f shell has several states in r²SCAN, and a calculation can end in one that is up to 0.1 eV per atom above the lowest, with another gap and another ranking of the magnetic orders.", "The moments on plutonium are the spins alone, without the orbital moment, which opposes the spin and is usually as large or larger. The real moments on plutonium, and their order, may be quite different, or they may vanish. With five 5f electrons plutonium's real moment is about 1 μB at most, and with six it is zero, so a larger spin here doesn't mean a larger real moment.", "Plutonium has no stable isotope, so this crystal is radioactive.", "r²SCAN+rVV10 can choose the wrong magnetic order, or give one to a crystal that really has none."], "caution": "Some of these results are doubtful; see the notes after them.", "structure": {"cell": {"a": 9.542, "b": 4.061, "c": 9.451, "beta": 107.25}, "sites": [["Rb", "2e", 0.1985, 0.25, 0.2351], ["Be", "2e", 0.0737, 0.25, 0.6068], ["Pu", "2e", 0.6687, 0.25, 0.1512], ["Se", "2e", 0.1119, 0.25, 0.8463], ["Se", "2e", 0.5402, 0.25, 0.8324], ["Se", "2e", 0.8361, 0.25, 0.4729]], "relaxed_in": "r²SCAN+rVV10", "before_relaxation": {"source": "a calculated one from the Alexandria database", "space_group": "P2_1/m", "cell": {"a": 9.62, "b": 4.081, "c": 9.711, "beta": 109.04}, "sites": [["Rb", "2e", 0.2033, 0.25, 0.2345], ["Be", "2e", 0.0771, 0.25, 0.6043], ["Pu", "2e", 0.6696, 0.25, 0.1515], ["Se", "2e", 0.1143, 0.25, 0.8411], ["Se", "2e", 0.5364, 0.25, 0.8397], ["Se", "2e", 0.8347, 0.25, 0.4716]]}}, "values": {"formation_energy_eV_per_atom": -1.466, "energy_above_hull_meV_per_atom": 62, "cohesive_energy_eV_per_atom": 4.22, "band_gap_eV": 0.69, "gap_is_direct": false, "least_direct_gap_eV": 0.76, "density_g_per_cm3": 5.46, "volume_Å3_per_atom": 29.15, "magnetic_order": "ferromagnetic", "kind_of_order_is_decided_in_this_method": false, "net_moment_μB_per_formula_unit": 5.0, "formation_energy_with_spin_orbit_eV_per_atom": -1.451, "band_gap_with_spin_orbit_eV": 0.63, "dimensions_of_bonding": 3, "is_polar": false, "nearest_neighbours_Å": {"Be–Se": 2.18, "Pu–Se": 2.88, "Rb–Se": 3.42}, "neighbours": {"Rb": "7 Se (2 at 3.42, 2 at 3.48 and 3 at 3.52 Å)", "Be": "4 Se (1 at 2.18, 1 at 2.24 and 2 at 2.41 Å) [BeSe₄ tetrahedron, uneven bonds, angles 103 to 115°]", "Pu": "6 Se at 2.88 to 2.99 Å [PuSe₆ octahedron, angles 80 to 97°]", "Se1": "1 Be at 2.18 Å, 2 Pu at 2.91 Å and 3 Rb (2 at 3.48 and 1 at 3.52 Å)", "Se2": "3 Pu (2 at 2.88 and 1 at 2.90 Å) and 2 Rb at 3.42 Å", "Se3": "3 Be (1 at 2.24 and 2 at 2.41 Å), 1 Pu at 2.99 Å and 2 Rb at 3.52 Å"}, "shortest_distances_of_other_pairs_Å": {"Be–Be": 2.91, "Be–Pu": 3.47, "Rb–Be": 3.92}, "lowest_mixture_of_other_formulas": [{"formula": "RbPuSe2", "space_group": "R-3m", "share_of_atoms": 0.667, "formation_energy_eV_per_atom": -1.82, "structure_is_by_analogy": true}, {"formula": "BeSe", "space_group": "F-43m", "share_of_atoms": 0.333, "formation_energy_eV_per_atom": -0.943, "structure_is_from": "the Materials Project"}], "energy_above_that_mixture_meV_per_atom": 62}, "notes_on_the_results": {"notes": ["Through its 4 Se, Be shares edges with 2 Be and 2 Pu, and corners with 2 Be (Be–Se–Be 115°) and 1 Pu. Through its 6 Se, Pu shares edges with 2 Be and 4 Pu, and a corner with 1 Be. That count leaves out Rb.", "The magnetic order is undecided, since the lowest states are too close to rank with confidence.", "The band gap is indirect, from the zone-boundary point k = (0, 0, 0.5) to a point near k = (0, 0.38, 0.49). Both edges of the gap belong to the majority spin. The least direct gap within one spin lies at a point near k = (0.01, 0.45, 0.49). r²SCAN puts the filled 5f levels of plutonium too high and the empty ones too low, so the real gap may be much wider than r²SCAN's. Here k is in the reciprocal axes of the conventional cell."]}, "run_times": {"relaxation_and_ground_state": ["The learned potential PET-OMat, first guess at the structure, which DFT may not use (12 atoms): 6 s on 4 vCPUs (Intel Xeon).", "r²SCAN+rVV10 single point (12 atoms, 24 k-points, spin-polarised): 2.2 min on 4 vCPUs (Intel Xeon).", "r²SCAN+rVV10 single point, 19 runs (spin-polarised): from 28 s (24 atoms, 30 k-points, light settings) to 4.8 min (24 atoms, 60 k-points) on 16 vCPUs, summing to 30 min.", "r²SCAN+rVV10 relaxation (12 atoms, 63 k-points, spin-polarised, 7 steps): 4.1 min on 16 vCPUs (Intel Xeon).", "r²SCAN+rVV10 single point with band energies, 3 runs (12 atoms, spin-polarised): from 65 s (36 k-points, bands at 15 k-points) to 2.1 min (120 k-points, bands at 139 k-points) on 16 vCPUs (Intel Xeon), summing to 4.8 min.", "r²SCAN+rVV10+SOC single point with band energies (12 atoms, 36 k-points, bands at 15 k-points): 3.2 min on 16 vCPUs (Intel Xeon).", "Together these used 11 vCPU-hours."]}}